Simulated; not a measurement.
{"formula": "MgCuAl4", "space_group": "Cmcm", "property": "vacancy", "of": {"defect": "Al vacancy", "site": ["Al", "4c", 0, 0.5705, 0.25], "charge": 0}, "method": {"name": "r²SCAN supercell, relaxed in a fixed cell", "program": "dft", "known_error": "In 25 pure metals the vacancy's energy was 0.3 eV from the measured one on average and up to 1.1 eV off; no alloy or metallic compound was checked, and of magnetic compounds only two oxides, whose O vacancies were 0.3 and 0.9 eV too high."}, "notes": ["It is in a supercell of 48 atoms that repeats every 9.3 Å.", "An element's sites are numbered in the order in which the structure lists them."], "caution": "Some of these results are doubtful; see the notes after them.", "values": {"formation_energy_with_its_atom_put_in_its_element_eV": 0.74, "the_same_with_no_atom_moved_eV": 0.86, "element_as": "fcc Al (space group Fm-3m)", "change_of_net_moment_muB": 0.0}, "structure": {"cell": {"a": 3.906, "b": 14.506, "c": 7.078}, "sites": [["Mg", "4c", 0, 0.3765, 0.25], ["Cu", "4c", 0, 0.7392, 0.25], ["Al", "4a", 0, 0, 0], ["Al", "4c", 0, 0.5705, 0.25], ["Al", "8f", 0, 0.184, 0.0576]], "relaxed_in": "r²SCAN", "starting_structure": "a calculated one from the Alexandria database"}, "ground_state": {"method": "r²SCAN", "program": "dft", "energy_above_hull_meV_per_atom": 49, "magnetic_order": "none"}, "notes_on_the_results": {"notes": ["Of the sites that DFT relaxed, the cheapest is Al2.", "Relaxing moves the nearest atoms: 1 Cu by 0.02 Å inwards; 1 Mg by 0.10 Å inwards; 8 Al by between 0.27 Å inwards and 0.16 Å outwards. The only distance that shortens by 0.4 Å or more, to under 3.6 Å, is Al–Al, from 3.54 to 2.99 Å.", "A learned potential (PET-OMat) gave DFT its first guesses, and found no other low minimum by pushing the atoms around this vacancy. From the undistorted crystal, DFT reached the same energy. Also relaxed: Al1, 0.02 eV higher (its largest move is Al's 0.10 Å); Al3, 0.31 eV higher (its largest move is Mg's 0.34 Å). Part of that comparison is only on the relaxation's coarser k-points.", "The crystal lies above a mixture that has elemental Al, so Al's chemical potential in it may be above the element's, which would raise the energy by as much.", "The remaining notes are on the crystal's structure and ground state.", "The crystal's relaxation began in space group P2_1/m with 12 atoms in the primitive cell, and ended within 0.03 Å of the higher symmetry of space group Cmcm."]}, "run_times": {"this_property": ["The learned potential PET-OMat, relaxations of a supercell with a vacancy (47 atoms, 3 defect positions): 49 s on 16 vCPUs (AMD EPYC).", "r²SCAN relaxation in a fixed cell, 6 runs (24 k-points): from 14 s (47 atoms, 4 steps) to 82 s (47 atoms, 5 steps) on 16 vCPUs, summing to 3.9 min.", "r²SCAN single point, 16 runs: from 11 s (47 atoms, 24 k-points) to 2.0 min (47 atoms, 24 k-points, spin-polarised) on 16 vCPUs, summing to 13 min.", "r²SCAN single point (12 atoms, 96 k-points): 10 s on 4 vCPUs (Intel Xeon).", "Together these used 4.7 vCPU-hours.", "Its runs, timed or not, include those on the perfect crystal, but not any shared ones behind its element's energy."]}}